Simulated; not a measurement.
{"material": "amorphous Ti₂Y₂O₇ on GaN", "family": "amorphous insulators on GaN and silicon carbide", "design": {"channel": "GaN", "host": "Y", "guest": "Ti", "share": 0.5, "nitrogen": 0}, "what": "one cell of amorphous Ti₂Y₂O₇", "formula": "Ti18Y18O63", "method": "Quenched from the melt with the learned potential PET-MAD, which also gave the vibrations, and relaxed with its cell in r²SCAN (our DFT code). The gap with vibrations is from one snapshot, so its difference from the gap at rest is noisy. A gap is at Γ. It passes over one filled level for every 20 anions, and up to as many empty ones that are spread over fewer than ten atoms. The optical permittivity is from r²SCAN in VASP.", "check_against_measurements": {"summary": "Barriers for holes were compared with 18 photoemission values from three groups, mostly of simple oxides on GaN. A change of insulator within one group's values was 0.63 eV off, against 1.03 eV for predicting no change, but among the metal oxides alone it was hardly better than predicting no change. Barriers for electrons failed the same check (1.6 eV off, no better than no change), and oxynitrides, the interface's own dipole and the other properties are unchecked.", "properties": {"barrier for holes": {"bar": "missed, with an error in a change of 0.63 eV, where 0.5 was allowed and predicting no change gives 1.03", "least_change_taken_as_resolved": "0.65 eV"}}, "failed": {"barrier for electrons": "an error in a change of 1.63 eV, against a bar of 0.50 and 1.60 for predicting no change"}}, "known_limit": "Against 12 measured cases on GaN and SiC, ten of this method's conduction edges were within about 0.8 eV, as often high as low. MgO's was about 3 eV too low, and that of an oxide of Al and Ti 1.5 eV too high. So a change in the barrier for electrons between insulators was no better than predicting none.", "caveats": ["By our own rule, a cell is partly crystallised if its cations' strongest Bragg peak is over half a perfect crystal's. Glassy ones have 0.15 to 0.4 of it, and some lie between.", "The hybrid's gaps of these glasses can miss those of real films by about 2 eV either way. Silica's is 9.9 eV against a measured 8.9 (Afanas'ev and Stesmans, 2000), and MgO's barriers on GaN are 2.3 eV for holes and 0.1 for electrons, against a measured 1.2 and 2.8 (Supardan and colleagues, 2019)."], "quench_ps": 13.8, "partly_crystallised": false, "density_g_cm3": 4.411, "optical_permittivity_zz": 4.347, "gap_ev": {"r2scan": 3.625, "hse06": 4.834, "dielectric_dependent_pbe0": 5.412, "dielectric_dependent_pbe0_with_vibrations": 5.051}, "cations": {"Ti": {"anions_around": 5.389, "median_bond_angstrom": 1.919}, "Y": {"anions_around": 6.944, "median_bond_angstrom": 2.321}}, "largest_force_left_ev_angstrom": 0.015, "structure_from_learned_potential": {"lattice_angstrom": [[11.132, 0.0, 0.0], [0.0, 11.132, 0.0], [0.0, 0.0, 11.132]], "sites_fractional": [["Y", 0.2398, 0.4093, 0.8998], ["Y", 0.497, 0.3201, 0.8023], ["O", 0.1392, 0.6147, 0.2848], ["Ti", 0.6871, 0.4861, 0.6285], ["Ti", 0.173, 0.6117, 0.1283], ["O", 0.1085, 0.843, 0.4671], ["Y", 0.1714, 0.1636, 0.3331], ["Ti", 0.947, 0.1451, 0.159], ["O", 0.0009, 0.7248, 0.6572], ["O", 0.3352, 0.2344, 0.9053], ["Y", 0.003, 0.108, 0.8406], ["O", 0.1655, 0.3556, 0.3383], ["O", 0.3512, 0.1847, 0.2054], ["Ti", 0.5092, 0.7122, 0.2497], ["O", 0.4431, 0.4547, 0.955], ["O", 0.592, 0.3258, 0.621], ["O", 0.0632, 0.4525, 0.6479], ["Y", 0.2792, 0.1052, 0.0383], ["O", 0.7602, 0.1819, 0.4752], ["O", 0.0599, 0.956, 0.9948], ["Ti", 0.3322, 0.6282, 0.6946], ["Y", 0.4466, 0.8692, 0.7613], ["O", 0.0759, 0.3015, 0.8636], ["O", 0.4259, 0.6784, 0.8413], ["O", 0.3662, 0.9641, 0.6129], ["O", 0.9354, 0.4966, 0.3998], ["O", 0.2999, 0.0103, 0.3883], ["O", 0.4107, 0.3746, 0.4149], ["Ti", 0.0399, 0.5836, 0.7387], ["O", 0.2284, 0.4589, 0.0986], ["Y", 0.0122, 0.4281, 0.2322], ["O", 0.8744, 0.9602, 0.2036], ["Ti", 0.789, 0.5595, 0.3515], ["O", 0.9601, 0.1315, 0.3275], ["Ti", 0.0218, 0.8859, 0.6012], ["Y", 0.3791, 0.3948, 0.2257], ["Y", 0.5932, 0.2971, 0.4175], ["Y", 0.0471, 0.6503, 0.4508], ["O", 0.0226, 0.5745, 0.0827], ["Ti", 0.7906, 0.0769, 0.3608], ["O", 0.8879, 0.0906, 0.0124], ["O", 0.3362, 0.4495, 0.7138], ["Y", 0.8439, 0.6034, 0.9967], ["Y", 0.6232, 0.7803, 0.5166], ["Ti", 0.7796, 0.8266, 0.2658], ["Y", 0.2533, 0.4021, 0.5226], ["O", 0.8081, 0.5045, 0.2008], ["O", 0.5057, 0.1188, 0.4512], ["O", 0.8144, 0.3985, 0.6621], ["O", 0.657, 0.6811, 0.3211], ["O", 0.9666, 0.2131, 0.667], ["O", 0.1727, 0.5995, 0.8304], ["O", 0.6175, 0.8707, 0.187], ["O", 0.501, 0.7093, 0.0725], ["O", 0.4036, 0.5975, 0.2601], ["O", 0.4645, 0.8238, 0.3687], ["Y", 0.3044, 0.8115, 0.4932], ["Ti", 0.6402, 0.8236, 0.0229], ["O", 0.688, 0.4728, 0.4513], ["O", 0.5836, 0.3731, 0.2235], ["Y", 0.1381, 0.8165, 0.8678], ["O", 0.6815, 0.4827, 0.0079], ["O", 0.7198, 0.9244, 0.3922], ["O", 0.3653, 0.9416, 0.1412], ["O", 0.6817, 0.7059, 0.9076], ["O", 0.1057, 0.1702, 0.1364], ["O", 0.6614, 0.2274, 0.0342], ["O", 0.081, 0.9606, 0.734], ["O", 0.8279, 0.0401, 0.7823], ["O", 0.2591, 0.7787, 0.7052], ["O", 0.3002, 0.9295, 0.9097], ["O", 0.8079, 0.7677, 0.1065], ["O", 0.5943, 0.5011, 0.7771], ["O", 0.4502, 0.704, 0.5997], ["O", 0.5186, 0.9018, 0.947], ["O", 0.8323, 0.2573, 0.854], ["O", 0.234, 0.74, 0.0415], ["Ti", 0.3755, 0.8339, 0.0257], ["Ti", 0.3601, 0.0905, 0.5158], ["O", 0.6125, 0.1543, 0.8081], ["O", 0.743, 0.9417, 0.9604], ["O", 0.7278, 0.6472, 0.6146], ["O", 0.2417, 0.2024, 0.528], ["Ti", 0.9025, 0.9085, 0.03], ["O", 0.8704, 0.9118, 0.5826], ["Ti", 0.7042, 0.3633, 0.1178], ["Ti", 0.9579, 0.3478, 0.7514], ["Y", 0.7872, 0.8458, 0.7621], ["Ti", 0.5429, 0.5754, 0.9145], ["O", 0.8768, 0.2931, 0.1539], ["O", 0.9309, 0.785, 0.9088], ["O", 0.6203, 0.8845, 0.6776], ["O", 0.6755, 0.1315, 0.2673], ["Ti", 0.734, 0.1348, 0.9186], ["O", 0.2307, 0.6094, 0.544], ["O", 0.8724, 0.7192, 0.3564], ["Y", 0.495, 0.0205, 0.2758], ["Y", 0.7561, 0.1924, 0.6647], ["O", 0.9295, 0.5206, 0.835]]}, "structure_after_r2scan": {"lattice_angstrom": [[11.001, -0.035, 0.456], [-0.035, 10.396, 0.294], [0.456, 0.294, 11.45]], "sites_fractional": [["Y", 0.2226, 0.4093, 0.9138], ["Y", 0.473, 0.2826, 0.7915], ["O", 0.1641, 0.6862, 0.2684], ["Ti", 0.6805, 0.4756, 0.659], ["Ti", 0.1482, 0.624, 0.1296], ["O", 0.0991, 0.914, 0.4621], ["Y", 0.1609, 0.1226, 0.3538], ["Ti", 0.9256, 0.145, 0.146], ["O", 0.9688, 0.7667, 0.6341], ["O", 0.308, 0.2251, 0.9281], ["Y", 0.0173, 0.11, 0.8315], ["O", 0.1795, 0.3452, 0.3198], ["O", 0.3325, 0.1475, 0.2145], ["Ti", 0.4965, 0.6879, 0.2576], ["O", 0.4304, 0.4364, 0.0069], ["O", 0.5887, 0.3303, 0.6271], ["O", 0.0717, 0.4485, 0.6328], ["Y", 0.253, 0.0689, 0.0527], ["O", 0.7438, 0.2227, 0.4649], ["O", 0.0784, 0.9593, 0.9786], ["Ti", 0.3732, 0.6305, 0.7309], ["Y", 0.4766, 0.9496, 0.7636], ["O", 0.0615, 0.3145, 0.856], ["O", 0.4508, 0.6678, 0.8585], ["O", 0.3999, 0.1254, 0.6795], ["O", 0.9525, 0.5212, 0.3866], ["O", 0.323, 0.0135, 0.4348], ["O", 0.3908, 0.3421, 0.4892], ["Ti", 0.0581, 0.6104, 0.6862], ["O", 0.193, 0.4558, 0.1083], ["Y", 0.0049, 0.3889, 0.243], ["O", 0.898, 0.9414, 0.1912], ["Ti", 0.7906, 0.556, 0.3606], ["O", 0.9565, 0.1773, 0.3197], ["Ti", 0.0002, 0.9468, 0.6059], ["Y", 0.3597, 0.364, 0.194], ["Y", 0.5821, 0.3418, 0.4249], ["Y", 0.03, 0.7228, 0.4104], ["O", 0.9887, 0.5835, 0.1251], ["Ti", 0.8064, 0.099, 0.3837], ["O", 0.8885, 0.0831, 0.9993], ["O", 0.3489, 0.4509, 0.7573], ["Y", 0.8584, 0.5753, 0.9882], ["Y", 0.6297, 0.7568, 0.5147], ["Ti", 0.7602, 0.8415, 0.2554], ["Y", 0.2133, 0.4185, 0.4869], ["O", 0.7671, 0.4233, 0.2713], ["O", 0.514, 0.1408, 0.4352], ["O", 0.8171, 0.3888, 0.6508], ["O", 0.6545, 0.6679, 0.2935], ["O", 0.98, 0.2121, 0.66], ["O", 0.1802, 0.6238, 0.7829], ["O", 0.6136, 0.8828, 0.1762], ["O", 0.5069, 0.6838, 0.084], ["O", 0.4169, 0.5427, 0.2919], ["O", 0.4555, 0.8033, 0.375], ["Y", 0.2969, 0.8159, 0.5106], ["Ti", 0.6475, 0.8067, 0.0284], ["O", 0.6798, 0.5217, 0.4831], ["O", 0.5519, 0.3122, 0.2325], ["Y", 0.1635, 0.828, 0.8474], ["O", 0.6841, 0.4646, 0.0445], ["O", 0.6947, 0.9439, 0.3727], ["O", 0.3566, 0.8926, 0.1411], ["O", 0.695, 0.6783, 0.9186], ["O", 0.0929, 0.156, 0.1432], ["O", 0.6443, 0.2028, 0.0303], ["O", 0.1145, 0.9744, 0.7093], ["O", 0.8784, 0.9899, 0.7342], ["O", 0.3237, 0.8165, 0.6986], ["O", 0.3191, 0.9315, 0.9109], ["O", 0.8032, 0.7555, 0.101], ["O", 0.6047, 0.4535, 0.8169], ["O", 0.4585, 0.6526, 0.59], ["O", 0.5341, 0.8906, 0.9446], ["O", 0.8271, 0.232, 0.8344], ["O", 0.2337, 0.7099, 0.006], ["Ti", 0.3854, 0.8066, 0.0138], ["Ti", 0.366, 0.1616, 0.5273], ["O", 0.6166, 0.115, 0.803], ["O", 0.7574, 0.9261, 0.9407], ["O", 0.7214, 0.6498, 0.6543], ["O", 0.1998, 0.2045, 0.518], ["Ti", 0.9112, 0.8945, 0.0193], ["O", 0.8781, 0.0221, 0.5123], ["Ti", 0.6967, 0.3119, 0.1473], ["Ti", 0.9565, 0.3578, 0.7367], ["Y", 0.7851, 0.7975, 0.7632], ["Ti", 0.5575, 0.5357, 0.952], ["O", 0.8939, 0.3143, 0.1012], ["O", 0.9521, 0.7717, 0.9088], ["O", 0.6343, 0.8873, 0.6571], ["O", 0.7558, 0.1532, 0.2274], ["Ti", 0.7261, 0.1195, 0.9204], ["O", 0.167, 0.6472, 0.5316], ["O", 0.8352, 0.7403, 0.3762], ["Y", 0.4805, 0.0181, 0.293], ["Y", 0.7744, 0.1633, 0.6486], ["O", 0.9354, 0.5445, 0.798]]}, "run_times": ["r²SCAN and HSE06 on the channel's crystal in our DFT code (4 atoms): 11 s on 16 vCPUs (Intel Xeon).", "melt, quench and vibrations of the glass with PET-MAD, 6 runs (99 atoms): 2,020 to 2,360 s each on 4 vCPUs (AMD EPYC).", "r²SCAN relaxation of the glass in our DFT code, 6 runs (99 atoms): 101 to 805 s each on 16 vCPUs (AMD EPYC, Intel Xeon).", "levels of the glass in our DFT code, once with HSE06 and twice with dielectric-dependent PBE0, 6 runs (99 atoms): 215 to 1,195 s each on 16 vCPUs (AMD EPYC, Intel Xeon).", "melt and quench of the insulator on the channel with PET-MAD, 10 runs (287 atoms): 691 to 1,631 s each on 16 vCPUs (AMD EPYC, Intel Xeon).", "r²SCAN relaxation of the stack in our DFT code, 10 runs (377 atoms): 365 to 616 s each on 16 vCPUs (AMD EPYC, Intel Xeon)."]}